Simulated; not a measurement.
{"formula": "PtAg3Au4", "space_group": "Immm", "property": "relaxed structure and formation energy", "method": {"name": "r²SCAN", "program": "dft", "known_error": "On alloys and other crystals with few anions or none in our tests, it missed measured formation enthalpies by 0.05 eV per atom and volumes by 1.5% on average. Its competing phases and elements may have used any of our builds. Put on one zero, their energies agreed within 0.13 meV per atom in nine of ten, but about one magnetic run in fifty ended in another state."}, "notes": ["A learned potential took the relaxation's first steps, and DFT finished it. No distortion of lower symmetry was looked for, except any that an order of spins or orbitals brings, so the crystal may be unstable against one.", "The values with spin–orbit coupling rest on a further run, with no atom moved. All the others leave it out.", "The hull is built from a list of measured and predicted phases of these elements, in the same method. Most of those were relaxed by a learned potential and then loosely by DFT, which in a few left the potential's cell as it was.", "In our tests the cohesive energies of 22 transition metals missed by 0.4 eV per atom on average, and a compound carries its elements' errors in proportion.", "The states at the Fermi level are averaged over about 0.1 eV.", "A label such as Ag1 counts that element's sites, in the structure's order.", "The formation energy is relative to fcc Pt, fcc Ag and fcc Au.", "Our list of phases has no other structure of this formula, so none was compared."], "structure": {"cell": {"a": 2.946, "b": 4.821, "c": 19.46}, "sites": [["Pt", "2a", 0, 0, 0], ["Ag", "2c", 0.5, 0.5, 0], ["Ag", "4i", 0, 0, 0.2432], ["Au", "4j", 0.5, 0, 0.1196], ["Au", "4j", 0.5, 0, 0.3694]], "relaxed_in": "r²SCAN", "before_relaxation": {"source": "a calculated one from the Alexandria database", "space_group": "Immm", "cell": {"a": 2.984, "b": 4.872, "c": 19.55}, "sites": [["Pt", "2a", 0, 0, 0], ["Ag", "2c", 0.5, 0.5, 0], ["Ag", "4i", 0, 0, 0.2445], ["Au", "4j", 0.5, 0, 0.1203], ["Au", "4j", 0.5, 0, 0.3708]]}}, "values": {"formation_energy_eV_per_atom": -0.01, "energy_above_hull_meV_per_atom": 60, "cohesive_energy_eV_per_atom": 3.51, "band_gap_eV": 0.0, "states_at_fermi_level_per_eV_per_atom": 0.26, "unenhanced_sommerfeld_coefficient_mJ_per_K2_per_mol_of_atoms": 0.6, "density_g_per_cm3": 15.7, "volume_Å3_per_atom": 17.28, "magnetic_order": "none", "formation_energy_with_spin_orbit_eV_per_atom": -0.006, "band_gap_with_spin_orbit_eV": 0.0, "states_at_fermi_level_with_spin_orbit_per_eV_per_atom": 0.28, "dimensions_of_bonding": 3, "is_polar": false, "nearest_neighbours_Å": {"Pt–Au": 2.75, "Ag–Au": 2.82, "Au–Au": 2.83, "Pt–Ag": 2.83}, "neighbours": {"Pt": "4 Au at 2.75 Å, 4 Ag at 2.83 Å and 2 Pt at 2.95 Å", "Ag1": "4 Pt at 2.83 Å, 8 Au (4 at 2.94 and 4 at 3.35 Å) and 2 Ag at 2.95 Å", "Ag2": "6 Au (2 at 2.82, 2 at 2.86 and 2 at 3.26 Å) and 6 Ag (4 at 2.84 and 2 at 2.95 Å)", "Au1": "2 Pt at 2.75 Å, 4 Ag (2 at 2.82 and 2 at 3.35 Å) and 6 Au (4 at 2.83 and 2 at 2.95 Å)", "Au2": "6 Au (4 at 2.83 and 2 at 2.95 Å) and 6 Ag (2 at 2.86, 2 at 2.94 and 2 at 3.26 Å)"}, "lowest_mixture_of_other_formulas": [{"formula": "Ag2Au3", "space_group": "P4/m", "share_of_atoms": 0.417, "formation_energy_eV_per_atom": -0.071, "structure_is_from": "OQMD"}, {"formula": "AgAu3", "space_group": "Pm-3m", "share_of_atoms": 0.333, "formation_energy_eV_per_atom": -0.06, "structure_is_from": "the Materials Project"}, {"formula": "PtAg", "space_group": "R-3m", "share_of_atoms": 0.25, "formation_energy_eV_per_atom": -0.082, "structure_is_from": "the Materials Project"}], "energy_above_that_mixture_meV_per_atom": 60}, "notes_on_the_results": {"notes": ["No lower state came from starting with parallel or opposed spins."]}, "run_times": {"relaxation_and_ground_state": ["The learned potential PET-MAD, first guess at the structure, which DFT may not use (8 atoms): 14 s on 4 vCPUs (AMD EPYC).", "r²SCAN single point, 8 runs (8 atoms): from 17 s (64 k-points, spin-polarised) to 35 s (640 k-points) on 4 vCPUs (Intel Xeon), summing to 3.5 min.", "r²SCAN single point, 4 runs (16 atoms, spin-polarised, light settings): from 13 s (120 k-points) to 30 s (196 k-points) on 16 vCPUs, summing to 94 s.", "r²SCAN relaxation (8 atoms, 400 k-points, 5 steps): 13 s on 16 vCPUs (Intel Xeon).", "r²SCAN single point with band energies (8 atoms, 400 k-points, bands at 297 k-points): 19 s on 16 vCPUs (Intel Xeon).", "r²SCAN single point with density of states (8 atoms, 120 k-points, 960-point k-mesh for the density of states): 34 s on 4 vCPUs (Intel Xeon).", "r²SCAN+SOC single point with density of states (8 atoms, 120 k-points, 960-point k-mesh for the density of states): 21 s on 16 vCPUs (Intel Xeon).", "Together these used 56 vCPU-minutes."]}}